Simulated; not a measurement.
{"formula": "KYbMo2O8", "space_group": "Pbcn", "property": "refractive index and optical absorption", "method": {"name": "r²SCAN by independent particles, moved to HSE06's gap, without excitons, local fields, phonons or spin–orbit coupling", "program": "dft", "known_error": "We have no test on compounds of ytterbium, and in our tests on 54 other crystals with direct gaps over 1.2 eV, it missed the refractive index measured below the gap by 3% on average."}, "notes": ["Spin–orbit coupling, which is left out, splits a partly filled f shell, and may change the gap and this spectrum markedly.", "The onsets share the error of HSE06's gap. We have no test on such magnets, and in our tests on 44 magnetic insulators of 3d metals HSE06 missed the measured gap by 0.7 eV on average.", "The remaining notes are on the crystal's structure and ground state.", "r²SCAN binds trivalent Yb too weakly, by about 0.6 eV for each Yb atom beyond its usual error, and divalent YbCl₂ by 0.4, in our tests against measurement. It also puts Yb's filled 4f levels too high, which narrows the gap of a compound of divalent Yb or closes it.", "Beside the open 4f shell of trivalent Ce, Eu or Yb, the gap in r²SCAN usually opens at the 4f levels, and was 4 to 8 times too narrow in our tests on five oxides.", "r²SCAN can choose the wrong magnetic order, or give one to a crystal that really has none."], "caution": "Some of these results are doubtful; see the notes after them.", "structure": {"cell": {"a": 5.04, "b": 18.501, "c": 7.825}, "sites": [["K", "4c", 0, 0.2256, 0.25], ["Yb", "4c", 0, 0.996, 0.25], ["Mo", "8d", 0.0219, 0.4006, 0.5105], ["O", "8d", 0.1054, 0.3143, 0.9839], ["O", "8d", 0.2353, 0.4033, 0.3313], ["O", "8d", 0.2428, 0.4077, 0.6887], ["O", "8d", 0.2491, 0.0331, 0.5041]], "relaxed_in": "r²SCAN", "starting_structure": "a measured one from the Crystallography Open Database"}, "values": {"refractive_index_at_long_wavelengths": 1.82, "electronic_permittivity": 3.32, "refractive_index_at_589_nm": 1.84, "refractive_index_at_589_nm_by_polarisation": {"along a": 1.85, "along b": 1.85, "along c": 1.84}, "birefringence_at_long_wavelengths": 0.008, "birefringence_at_589_nm": 0.008, "abbe_number": 52, "onset_of_direct_absorption_at_1_per_μm_eV": 4.51, "onset_above_band_gap_eV": 0.13, "onset_of_direct_absorption_at_10_per_μm_eV": 7.72, "direct_absorption_at_589_nm_per_μm": 0, "efficiency_of_an_ideal_solar_cell_0.5_μm_thick_by_direct_absorption_percent": 0.0}, "ground_state": {"method": "r²SCAN", "program": "dft", "energy_above_hull_meV_per_atom": 0, "magnetic_order": "ferromagnetic", "kind_of_order_is_decided_in_this_method": false}, "notes_on_the_results": {"notes": ["The shift to HSE06's gap, of 3.59 eV, is probably set by d or f levels. It would then be false for the other transitions, and this spectrum far from the real one.", "Every transition is moved up by 3.59 eV, which makes the least direct gap 4.39 eV, as in HSE06. That is also its band gap.", "The transition across r²SCAN's least direct gap, at Γ, is forbidden or nearly so: its Kane energy 2|p|²/m is under 0.01 eV. No transition at that point up to 3.0 eV higher has a mean Kane energy of 1 eV.", "Some polarisation reaches 1 per μm at 4.45 eV, and at 4.79 eV all of them do, a spread of 0.34 eV. By axis, it is first reached at 4.57 eV along a, 4.79 eV along b and 4.45 eV along c.", "Up to 11 eV, the mean ε₂, smoothed by 0.1 eV, has peaks of 0.27 at 5.1 eV and 6.2 at 8.5 eV.", "The shift exceeds the gap that it corrects, so the strength of the absorption near the edge is uncertain. Where that absorption is strong, the index is uncertain too, even at long wavelengths. In a magnet one shift for all transitions is crude, and those within an ion's own shell, which colour many such crystals, are missing. r²SCAN misplaces the f levels of Yb, so the transitions from or to them are unreliable.", "The remaining notes are on the crystal's structure and ground state.", "The magnetic order is undecided, since the lowest states are too close to rank with confidence.", "The gap depends on the order: in r²SCAN and on the same k-points, another state, with opposed spins and no net moment, has a gap that is 0.13 eV wider."]}, "run_times": {"this_property": ["HSE06 single point with band energies (48 atoms, 12 k-points, bands at 6 k-points, spin-polarised): 9.7 min on 32 vCPUs (AMD EPYC).", "r²SCAN single point with independent-particle optics, 2 runs (48 atoms, 48 k-points, spin-polarised): 10 min (1 k-point for the optics, 122 empty bands) and 58 min (211 empty bands, k·p interpolation between the k-points) on 16 vCPUs (Intel Xeon).", "Together these used 23 vCPU-hours."]}}